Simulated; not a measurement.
{"formula": "MgNi4O8", "space_group": "R-3m", "property": "electronic permittivity and Born charges", "method": {"name": "HSE06 perturbation theory, with the ions held, on the structure from r²SCAN+U (U = 2.4 eV on Ni), in its magnetic order", "program": "dft", "known_error": "In our tests of HSE06 on 15 magnetic insulators, beside four in which it gave no value or didn't finish, the electronic permittivity was typically 6% from the measured one, and no crystal's mean error was much over 10%, except in two compounds of Eu, whose values were 20 and 51% too high."}, "notes": ["The indices and the reflectance, at normal incidence, hold well below the gap and above the vibrations, and the polarisability is by Clausius and Mossotti's relation. A single permittivity is a mean over directions, and the single index and the reflectance follow from the mean electronic permittivity. The principal indices are listed lowest first, and the birefringence is their spread.", "Tensors have x along a and y in the plane of a and b, and a Born tensor is that of the atom at its site's listed position, with a row for each direction of the field. An element's sites are numbered in the structure's order.", "The structure's stability wasn't tested in HSE06.", "The remaining notes are on the crystal's structure and ground state.", "In our tests on oxides of divalent Mn or Ni, the gap in r²SCAN with a U was mostly too narrow, by up to 1.8 eV.", "r²SCAN+U can choose the wrong magnetic order, or give one to a crystal that really has none."], "caution": "Some of these results are doubtful; see the notes after them.", "values": {"electronic_permittivity": 6.67, "refractive_index": 2.58, "principal_refractive_indices": [1.971, 2.839, 2.839], "birefringence": 0.868, "reflectance_below_the_gap": 0.195, "electronic_polarisability_Å3_per_formula_unit": 20.9, "electronic_permittivity_tensor": [[8.06, 0, 0], [0, 8.06, 0], [0, 0, 3.88]], "born_charges_e": [{"site": "Mg", "mean": 1.88, "tensor": [[2.45, 0, 0], [0, 2.45, 0], [0, 0, 0.75]]}, {"site": "Ni1", "mean": 2.04, "tensor": [[1.27, 0, 0], [0, 1.27, 0], [0, 0, 3.59]]}, {"site": "Ni2", "mean": 3.21, "tensor": [[2.61, 0, 0], [0, 6.22, -1.05], [0, -0.45, 0.8]]}, {"site": "O1", "mean": -1.9, "tensor": [[-2.74, 0, 0], [0, -2.74, 0], [0, 0, -0.23]]}, {"site": "O2", "mean": -1.62, "tensor": [[-1.38, -0.93, -0.12], [-0.93, -2.45, 0.07], [-0.01, 0.01, -1.05]]}]}, "structure": {"cell": {"a": 5.657, "c": 14.46}, "sites": [["Mg", "3a", 0, 0, 0], ["Ni", "3b", 0, 0, 0.5], ["Ni", "9e", 0.5, 0, 0], ["O", "6c", 0, 0, 0.2679], ["O", "18h", 0.1535, 0.8465, 0.5972]], "relaxed_in": "r²SCAN+U (U = 2.4 eV on Ni)", "starting_structure": "a calculated one from the Materials Project"}, "ground_state": {"method": "r²SCAN+U", "program": "dft", "energy_above_hull_meV_per_atom": 57, "magnetic_order": "antiferromagnetic"}, "notes_on_the_results": {"notes": ["Where the gap without exact exchange is narrow or closed, as it is here, HSE06's electronic permittivity can be far off."]}, "run_times": {"this_property": ["HSE06 single point (26 atoms, 32 k-points, spin-polarised): 62 s on 16 vCPUs (AMD EPYC).", "HSE06 DFPT permittivity and Born charges with their ground state (26 atoms, 32 k-points, spin-polarised): 26 min on 32 vCPUs (AMD EPYC).", "Together these used 14 vCPU-hours."]}}